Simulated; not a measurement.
{"formula": "NiB", "space_group": "Cmcm", "property": "relaxed structure and ground state", "method": {"name": "r²SCAN0", "program": "dft", "in_general": "The crystal is relaxed with density functional theory in a plane-wave PAW code, using r²SCAN0, a hybrid of r²SCAN with a quarter of exact exchange, with spin. DFT starts from a learned potential's guess (PET-MAD or PET-OMat) where that lies near the starting structure, and from the starting structure too where the guess goes far. A few collinear magnetic orders are tried wherever a moment survives, and the relaxation keeps the starting symmetry unless such an order lowers it. All this is at 0 K, for perfectly ordered crystals, without zero-point energy, spin–orbit coupling, a Hubbard U or long-range dispersion forces. Here r²SCAN relaxes each crystal first and searches its magnetic orders. r²SCAN0 then relaxes it again on a coarser k-mesh, and its energy is corrected to the usual mesh by the change that r²SCAN shows between the two. In HSE06, where we tested it, that leaves an error of about 2 meV per atom in an insulator, and up to 20 in a metal. Where both functionals give a crystal no moments and a gap of over 0.15 eV, and r²SCAN shows that the coarser mesh displaces its structure, that is corrected in the same way.", "caveats": ["Elemental Ni's magnetic order and energy are in doubt, since its d orbitals have several states. In our tests in HSE06, a ferromagnet of lower symmetry lay 0.05 eV per atom below the cubic one that was compared."]}, "notes": ["r²SCAN0 began from r²SCAN's result, and ran on a coarser k-mesh. Its energy is corrected to the usual mesh by the change that r²SCAN shows between the two, which in a metal leaves it uncertain by 5 to 20 meV per atom.", "Elemental Ni's magnetic order and energy are in doubt, since its d orbitals have several states. In our tests in HSE06, a ferromagnet of lower symmetry lay 0.05 eV per atom below the cubic one that was compared."], "values": {"volume_Å3_per_atom": 7.71, "density_g_per_cm3": 7.49, "formation_energy_eV_per_atom": -0.161, "band_gap_eV": 0.0, "magnetic_order": "none"}, "structure": {"cell": {"a": 2.855, "b": 7.292, "c": 2.963}, "sites": [["Ni", "4c", 0, 0.146, 0.25], ["B", "4c", 0, 0.432, 0.25]], "relaxed_in": "r²SCAN0", "starting_structure": "a measured one from the Crystallography Open Database", "before_relaxation": {"space_group": "Cmcm", "cell": {"a": 2.925, "b": 7.396, "c": 2.966}, "sites": [["Ni", "4c", 0, 0.146, 0.25], ["B", "4c", 0, 0.44, 0.25]]}}, "measured": ["Measured at an unlisted temperature: a = 2.925 Å, b = 7.396 Å and c = 2.966 Å (Wyckoff, Crystal Structures, volume 1, 1963; COD 9008947). The relaxed volume is 3.9% smaller. In the measured cell, the relaxed fractional coordinates put every atom within 0.06 Å of its measured place."], "notes_on_the_results": {"notes": ["Relaxed NiB: space group Cmcm, 4 atoms in the primitive cell, 7.71 Å³ per atom, 7.49 g/cm³", "Neighbours: Ni has 7 B (1 at 2.09, 2 at 2.12 and 4 at 2.13 Å) and 6 Ni (4 at 2.56 and 2 at 2.59 Å). B has 2 B at 1.78 Å (112° apart) and 7 Ni (1 at 2.09, 2 at 2.12 and 4 at 2.13 Å).", "Formation energy: −0.161 eV per atom, from fcc Ni (space group Fm-3m, antiferromagnetic in the lowest state that our search found in r²SCAN0, unlike the real metal) and α-rhombohedral B (space group R-3m).", "Magnetism: no moments. No lower state with moments came from a search in r²SCAN, or from a start with high spins in r²SCAN0.", "r²SCAN had relaxed the crystal to 7.90 Å³ per atom.", "Band gap (r²SCAN0): none, so it is a metal."]}, "run_times": {"this_calculation": ["r²SCAN single point, 6 runs (4 atoms): from 4 s (960 k-points, light settings) to 13 s (960 k-points, spin-polarised, light settings) on 4 vCPUs, summing to 54 s.", "r²SCAN relaxation, 2 runs (4 atoms): 8 s (1,200 k-points, 6 steps) and 82 s (6,600 k-points, 9 steps) on 4 vCPUs.", "r²SCAN0 single point, 3 runs (4 atoms, 972 k-points): from 74 s to 2.4 min (spin-polarised) on 16 vCPUs, summing to 5.0 min.", "r²SCAN0 relaxation (4 atoms, 972 k-points, 7 steps): 6.5 min on 16 vCPUs (Intel Xeon).", "Together these used 3.2 vCPU-hours."]}}